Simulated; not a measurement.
{"material": "P6₃/mcm Ti₅Si₃(0001) on P6₃/mmc CrSb(0001)", "family": "joints between two conductors", "design": {"substrate": "CrSb", "film": "Ti5Si3", "fit": 1}, "method": "One abrupt interface between two stoichiometric slabs in vacuum, at 0 K, with the film strained to the substrate. Indices are on the axes of each space group's standard setting. Each crystal was relaxed beforehand in r²SCAN+rVV10 in VASP. The learned potential PET-MAD ranked its faces and endings, and with D3 chose the arrangement, and but for magnetic metals and some other magnets set the film's thinning and inner displacements and each slab's far face, which DFT holds as they are. r²SCAN+rVV10 in our DFT code (PAW, 480 eV, dipole correction) relaxed up to 6 Å on each side of the interface, and the same atoms of each slab alone, for up to three pairs of endings. The values are those of the pair with the highest work of separation less the cost of its two cuts, which is the potential's less what the bare slabs gain in DFT.", "check_against_measurements": {"summary": "The works were compared with published values for 30 pairs. The 6 pairs of solid elements, whose values rest on estimated surface energies, were 0.27 J/m² off (root mean square), but the 24 of a metal on a carbide, nitride or boride, mostly measured as liquid drops and then raised by 28% (the median by which the solid metals' calculated surface energies exceed their liquids' measured surface tensions), were 1.3 J/m² too high on average, and their differences hardly beat predicting none (1.15 against 1.26 J/m²). The work functions of 41 faces, nearly all of elements, were 0.31 eV off, and 0.11 eV too low on average. Works between other compounds, and the distance, are unchecked. About a fifth of the library was added after this comparison: most of its magnets, ordered alloys and semimetals, every crystal of over 24 atoms, and those with Pr, Nd or a noble gas.", "properties": {"work of separation": {"bar": "missed, with an error in a change of 1.18 J/m², against a bar of 0.45 and 1.44 for predicting no change", "least_change_taken_as_resolved": "1.45 J/m²"}, "contact potential": {"bar": "missed, with an error in a change of 0.41 eV, against a bar of 0.30 and 0.82 for predicting no change", "least_change_taken_as_resolved": "0.45 eV"}}}, "warnings": ["r²SCAN often makes a magnetic metal's moments too large, as it may CrSb's.", "Nothing tests how far the two crystals would react in time, or whether this interface could be grown. Other faces, endings or oxygen contents can give very different values."], "substrate": {"formula": "CrSb", "space_group": "P6_3/mmc", "lattice_lengths_A": [4.161, 4.161, 5.501], "face": "(0001)", "cells_in_the_ending": 1, "outer_planes_before_relaxing": "Cr, Sb at 1.4 Å, Cr at 2.8 Å", "on_the_relaxed_bare_face": "each element's outermost atom lies at a depth of 0.0 Å for Cr and 1.3 Å for Sb", "space_group_note": "The group is that without the spins. The cell was relaxed in a magnetic order of lower symmetry.", "bare_work_function_eV": 3.46}, "film": {"formula": "Ti5Si3", "space_group": "P6_3/mcm", "lattice_lengths_A": [7.44, 7.44, 5.104], "face": "(0001)", "cells_in_the_ending": 1, "outer_planes_before_relaxing": "Ti₂, Ti₃Si₃ at 1.3 Å, Ti₂ at 2.6 Å", "on_the_relaxed_bare_face": "each element's outermost atom lies at a depth of 0.0 Å for Ti and 1.2 Å for Si", "note": "The lattice lengths are the unstrained crystal's, and the bare levels the strained film's.", "bare_work_function_eV": 2.77}, "fit": "1 cell of Ti₅Si₃(0001) on 3 of CrSb(0001), with [11-20] along [1-100], in 45.0 Å² and 70 atoms; the film is strained by −3.1% and −3.1% in the plane and +1.5% along its normal", "values": {"work_of_separation_J_per_m2": 3.68, "shortest_distance_across_A": 2.45, "contact_potential_eV": -0.69}, "standard_errors": {}, "definitions": {"work_of_separation_J_per_m2": "The energy to part the interface into two relaxed slabs, with the film still strained.", "shortest_distance_across_A": "The shortest distance between an atom of the substrate and one of the film.", "contact_potential_eV": "The film's work function less the substrate's, on the bare faces that join."}, "search": ["the learned potential PET-MAD, with D3's dispersion, relaxed 96 placings of 6 pairs of endings, and has a work of separation of 4.78 J/m² for this one", "CrSb ends, before relaxing and in one cell of its face, in Cr, Sb at 1.4 Å, Cr at 2.8 Å", "Ti₅Si₃ ends, before relaxing and in one cell of its face, in Ti₂, Ti₃Si₃ at 1.3 Å, Ti₂ at 2.6 Å", "the potential has no spin, and was given V in place of Cr", "in the search, magnetic CrSb kept its bulk's structure throughout"], "other_endings": ["in the same DFT with Ti₅Si₃ ending in Ti, Ti₃Si₃ at 1.3 Å, Ti₂ at 2.6 Å (the cut goes through a plane of Ti₂, and leaves it partly filled, with Ti), which ranks 0.14 J/m² behind: contact potential −0.34 eV and work of separation 3.59 J/m², with a bare work function of 3.12 eV for Ti₅Si₃ and Ti–Cr nearest across (its joined cell's furthest atom, of Ti, moved 2.73 Å; less sure, for a rearranged joined cell, moments that reversed or collapsed and a change of magnetic state)", "in the same DFT with Ti₅Si₃ ending in Ti₃Si₃, Ti₂ at 1.3 Å, Ti₃Si₃ at 2.6 Å, which ranks 0.26 J/m² behind: contact potential +0.97 eV and work of separation 3.39 J/m², with a bare work function of 4.43 eV for Ti₅Si₃ and Si–Cr nearest across (its joined cell's furthest atom, of Cr, moved 0.26 Å)"], "bonding": "shortest distance across 2.45 Å (Si–Cr, the film's atom first); contacts within 1.17 times their covalent radii and 0.7 Å of both atoms' shortest: Si–Cr 6.7 per nm² at 2.45 Å, Ti–Cr 26.7 per nm² at 2.78–2.94 Å, Ti–Sb 13.3 per nm² at 3.01–3.02 Å", "magnetism": ["bulk CrSb is antiferromagnetic, with 3.4 µB on Cr, which came lowest from 6 collinear starts in VASP's r²SCAN before it was relaxed, by 107 meV for each magnetic atom; longer and non-collinear orders weren't tried, and the real crystal's may differ", "in our DFT code's spheres, which differ from VASP's, its magnetic atoms nearest the interface have 2.8 µB on Cr, against 3.9 µB on Cr at the bare face; inside the slab they have 3.2 µB on Cr", "CrSb's cells are counted as magnetic ones, and its slab's moments needn't cancel", "with spins started as in the bulk, the joined cell has 6.0 µB, and its parts 12.2"], "moments_of_the_structures_atoms_bohr_magnetons": [-0.28, 3.17, 0.03, -3.27, -0.01, 3.17, 0.03, -3.4, -0.02, 2.77, -0.28, 3.17, 0.03, -3.27, -0.01, 3.17, 0.02, -3.4, -0.02, 2.77, -0.28, 3.17, 0.03, -3.27, -0.01, 3.17, 0.03, -3.4, -0.02, 2.78, 0.36, 0.36, 0.36, -0.02, -0.02, -0.02, 0.09, 0.09, -0.03, -0.03, -0.02, -0.0, -0.0, -0.0, 0.31, 0.3, -0.02, -0.02, -0.02, -0.0, -0.0, -0.0, 0.15, 0.15, -0.02, -0.02, -0.02, 0.01, 0.01, 0.01, -0.2, -0.2, -0.23, -0.24, -0.24, 0.0, 0.0, 0.0, -0.83, -0.83], "structure": {"cell_A": [[0.0, 7.207, 0.0], [-6.241, -3.603, 0.0], [0.0, 0.0, 38.4]], "symbols": "Sb Cr Sb Cr Sb Cr Sb Cr Sb Cr Sb Cr Sb Cr Sb Cr Sb Cr Sb Cr Sb Cr Sb Cr Sb Cr Sb Cr Sb Cr Ti Ti Ti Si Si Si Ti Ti Ti Ti Ti Si Si Si Ti Ti Ti Ti Ti Si Si Si Ti Ti Ti Ti Ti Si Si Si Ti Ti Ti Ti Ti Si Si Si Ti Ti", "substrate_atoms": 30, "positions_from_the_learned_potential_A": [[-2.08, 1.2, 6.76], [-4.16, 0.0, 8.14], [-4.16, 2.4, 9.52], [-4.16, 0.0, 10.89], [-2.08, 1.2, 12.27], [-4.16, 0.0, 13.64], [-4.16, 2.4, 15.02], [-4.16, 0.0, 16.39], [-2.08, 1.2, 17.77], [-4.16, 0.0, 19.14], [-4.16, -2.4, 6.76], [0.0, 0.0, 8.14], [-6.24, -1.2, 9.52], [0.0, 0.0, 10.89], [-4.16, -2.4, 12.27], [0.0, 0.0, 13.64], [-6.24, -1.2, 15.02], [0.0, 0.0, 16.39], [-4.16, -2.4, 17.77], [0.0, 0.0, 19.14], [-6.24, 1.2, 6.76], [-2.08, 3.6, 8.14], [-2.08, 6.01, 9.52], [-2.08, 3.6, 10.89], [-6.24, 1.2, 12.27], [-2.08, 3.6, 13.64], [-2.08, 6.01, 15.02], [-2.08, 3.6, 16.39], [-6.24, 1.2, 17.77], [-2.08, 3.6, 19.14], [-4.73, -2.07, 31.51], [-6.24, 0.54, 31.52], [-1.51, 1.53, 31.52], [-2.45, 3.82, 31.64], [-6.24, 3.17, 31.63], [-3.79, 0.22, 31.63], [-4.16, 2.41, 30.5], [-2.08, 6.01, 30.5], [-1.54, 3.29, 29.06], [-6.24, -2.98, 29.06], [-4.7, -0.31, 29.06], [-3.77, 4.58, 29.09], [-6.24, 1.65, 29.09], [-2.47, 0.98, 29.09], [-2.08, 6.01, 27.79], [-4.16, 2.4, 27.79], [-4.7, -2.1, 26.5], [-6.24, 0.58, 26.5], [-1.54, 1.51, 26.5], [-2.46, 3.82, 26.5], [-6.24, 3.17, 26.5], [-3.78, 0.22, 26.5], [-4.16, 2.41, 25.21], [-2.08, 6.01, 25.21], [-1.52, 3.28, 23.94], [-6.24, -2.96, 23.94], [-4.71, -0.32, 23.94], [-3.78, 4.59, 23.91], [-6.24, 1.65, 23.9], [-2.46, 0.98, 23.91], [-2.08, -1.2, 22.65], [-4.16, 2.41, 22.65], [-4.62, -2.13, 21.01], [-6.24, 0.68, 20.99], [-1.61, 1.47, 21.0], [-2.43, 3.81, 21.49], [-6.24, 3.2, 21.49], [-3.81, 0.21, 21.48], [-4.16, 2.41, 19.94], [-2.08, -1.2, 19.94]], "relaxed_positions_A": [[-2.08, 1.2, 6.76], [-4.16, 0.0, 8.14], [-4.16, 2.4, 9.52], [-4.16, 0.0, 10.89], [-2.08, 1.2, 12.27], [-4.16, 0.0, 13.64], [-4.16, 2.4, 15.04], [-4.23, -0.05, 16.41], [-2.32, 1.06, 18.04], [-4.55, -0.24, 19.19], [-4.16, -2.4, 6.76], [0.0, 0.0, 8.14], [-6.24, -1.2, 9.52], [0.0, 0.0, 10.89], [-4.16, -2.4, 12.27], [0.0, 0.0, 13.64], [-6.24, -1.2, 14.95], [0.01, 0.09, 16.41], [-3.91, -2.55, 18.04], [0.01, 0.46, 19.19], [-6.24, 1.2, 6.76], [-2.08, 3.6, 8.14], [-2.08, 6.01, 9.52], [-2.08, 3.6, 10.89], [-6.24, 1.2, 12.27], [-2.08, 3.6, 13.64], [-2.08, 6.0, 15.04], [-2.0, 3.55, 16.41], [-6.23, 1.48, 18.04], [-1.67, 3.37, 19.19], [-4.72, -2.08, 31.62], [-6.23, 0.53, 31.62], [-1.5, 1.53, 31.62], [-2.44, 3.82, 31.74], [-6.23, 3.17, 31.73], [-3.78, 0.21, 31.73], [-4.15, 2.4, 30.6], [-2.07, 6.0, 30.6], [-1.53, 3.29, 29.16], [-6.23, -2.98, 29.16], [-4.69, -0.32, 29.16], [-3.76, 4.58, 29.19], [-6.23, 1.64, 29.2], [-2.46, 0.97, 29.19], [-2.07, 6.0, 27.9], [-4.15, 2.4, 27.9], [-4.69, -2.1, 26.6], [-6.23, 0.58, 26.6], [-1.53, 1.51, 26.6], [-2.45, 3.82, 26.6], [-6.23, 3.16, 26.6], [-3.77, 0.21, 26.6], [-4.15, 2.4, 25.31], [-2.07, 6.0, 25.31], [-1.53, 3.29, 24.02], [-6.23, -2.99, 24.01], [-4.68, -0.32, 24.01], [-3.77, 4.58, 24.01], [-6.23, 1.63, 24.02], [-2.45, 0.98, 24.02], [-2.06, -1.21, 22.7], [-4.15, 2.39, 22.7], [-4.68, -2.1, 21.44], [-6.23, 0.58, 21.46], [-1.53, 1.5, 21.46], [-2.45, 3.82, 21.47], [-6.23, 3.15, 21.47], [-3.76, 0.22, 21.47], [-4.15, 2.39, 20.02], [-2.06, -1.2, 20.02]], "largest_force_eV_per_A": 0.06}, "run_times": ["structure search with the learned potential PET-MAD and D3 (70 atoms): 213 s on 16 vCPUs (AMD EPYC).", "r²SCAN+rVV10 relaxation of a slab in our DFT code, 6 runs (30 to 70 atoms): 82 to 3,333 s each on 16 vCPUs (AMD EPYC, Intel Xeon).", "r²SCAN+rVV10 single point of a slab in our DFT code, 6 runs (30 to 70 atoms): 65 to 675 s each on 16 vCPUs (AMD EPYC, Intel Xeon).", "r²SCAN+rVV10 relaxation of a slab in our DFT code, 2 runs (70 atoms): 2,723 to 3,761 s each on 16 vCPUs (Intel Xeon).", "r²SCAN+rVV10 single point of a slab in our DFT code (70 atoms): 9,314 s on 16 vCPUs (Intel Xeon)."]}